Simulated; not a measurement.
{"property": "core-level binding energies and their shifts (XPS)", "surface": "amorphous SiO₂ with 4.1 OH per nm²", "species": "What this step leaves on the surface.", "step": "Surface group's replacement, on amorphous SiO₂ with 4.1 OH per nm²: MeSO₃H replaces a surface OH with O₃SMe, releasing H₂O", "equation": "OH* + MeSO₃H → O₃SMe* + H₂O", "notation": "A star marks what is bound to the surface.", "molecules": ["MeSO₃H, methanesulfonic acid", "H₂O, water"], "structure_from": "r²SCAN+rVV10 in our DFT code relaxed it, after a search with a learned potential. In that functional the step's energy is -0.46 eV, where a negative one is downhill. That doesn't show that the step occurs, and the product may have lower forms.", "series": ["Core levels after a step on several surfaces: MeSO₃H replaces a surface OH with O₃SMe, releasing H₂O, changing the surface", "Core levels after a step on amorphous SiO₂ with 4.1 OH per nm²: HY replaces a surface OH with Y, releasing H₂O, changing the molecule HY"], "slab": "The slab was cut from a glass that the learned potential PET-MAD-S 1.6 quenched from the melt, and that r²SCAN+rVV10 relaxed to zero stress. Its lower part is held, and the cut bonds there are capped with H or OH. That potential chose which silanols to condense, and annealed the top, and r²SCAN+rVV10 then chose among several forms. Here its cell has 62 O, 29 Si, 14 H, C and S in all, on 1.45 nm², which makes 0.69 of the added species per nm². This is one patch of 1.5 nm² of one glass, whose sites differ from each other and from other patches'. It has strained small rings, and hollows about 5 Å deep. The clean face is metastable, as a rearranged form of a slab of 101 atoms lies about 1.6 eV lower in r²SCAN+rVV10.", "definition": "A binding energy is the energy that takes one electron out of that atom's core shell, with the other electrons relaxed and the nuclei held, as in the main line of an X-ray photoelectron spectrum (XPS). It counts from the clean face's vacuum level, with the substrate's own lines held where they are on the clean face, as spectra are aligned in practice. A measured spectrum counts from the sample's Fermi level, and so lies several eV lower, so it's the distances between the lines here, the substrate's included, that compare with one. A shift is this line less the other, so that a positive one is a higher binding energy. Its initial-state part is the change in the depth of the shell's Kohn–Sham level without a hole, and its final-state part is the rest, which is negative where the hole is better screened. Satellites, multiplets and vibrations are left out.", "method": "Plane-wave PAW DFT in VASP 6.6.1, in r²SCAN, HSE06 and PBEsol, all on that one structure, with a cutoff of 450 eV, real-space projectors, Gaussian smearing of 0.05 eV, the Γ point, and the Coulomb kernel cut off across the vacuum. The PAW files are O, Si_GW, H, C and S_GW. Each energy is the difference of two self-consistent total energies, with and without the hole (ΔSCF). The hole is spherical and has no spin, and the rest of the core is frozen. The runs have no spin. The electron leaves the slab. Our own classical correction turns the thin slab, with a hole in every cell, into a thick solid with one hole. It treats the hole as a charge in a layered dielectric (after Komsa and Pasquarello, Phys. Rev. Lett. 110, 095505, 2013), whose permittivity is the slab's own answer to a field in r²SCAN. With a hole the bands' fillings are held, with few or no empty bands, so VASP's warnings of too few bands and of their order are expected. The energy is minimised until a step gains under 3 meV, or for at most 16 steps (twice, if those still gain over 30), in PBEsol from the ground state's orbitals, and then in each other functional from the last one's. That aims at the state which grows out of the ground state, though where the hole pulls an empty level down, electrons can drift into it. Charges are Bader's, from critic2, and count the hole's own. They're only a rough guide to a shift, since a hole makes its atom's basin swell, and the border between two atoms of one element moves easily. So a species' gain of Bader electrons overstates what the hole draws from the slab, most of all where its atom is bonded to the surface. A bond here is a distance within about 0.4 Å of the sum of two covalent radii.", "scale": "The calculation gives only differences, so each functional is made to match one measured line of each element, which no shift depends on: O 1s at 539.9 eV in H2O gas (as given by Ozaki et al., 2016); S 2p3/2 at 170.2 eV in H2S gas (as given by Jolly, 1980); C 1s at 290.84 eV in CH4 gas (as given by Wang and Chong, 2025); Si 2p3/2 at 107.1 eV in SiH4 gas (our estimate from the 107.3 eV that Ozaki et al., 2016 give for Si 2p, which we take for the doublet's centre).", "known_errors": "Our lab check was on OH, water and small molecules on oxides, half of them on TiO₂. r²SCAN missed 14 measured shifts between two lines of one element in one sample by 0.30 eV on average, or 11% of their mean size (HSE06 by 0.31 eV and PBEsol by 0.29 eV), and by 1.1 at most, and had the right sign in 14 of the 14 of 0.2 eV or more. It missed 4 distances between lines of unlike elements by 0.34 eV on average, or 0.16% (HSE06 by 0.26 eV and PBEsol by 0.53 eV), and by 0.5 at most. That met our own marks. It had no case like this one, with such a species on this sort of substrate, so these values' errors may be larger. On the molecules by which we chose the PAW files, r²SCAN's shifts differed on average from those of all-electron PySCF, whose whole core relaxes, by 0.03 eV for O (2%; 8 molecules; 0.05 eV in the final-state part alone), 0.29 eV for S (6%; 6 molecules; 0.05 eV in the final-state part alone), 0.05 eV for C (1%; 10 molecules; 0.03 eV in the final-state part alone) and 0.18 eV for Si (7%; 6 molecules; 0.11 eV in the final-state part alone). In tests on a few insulators and semiconductors, a line moved by 0.03 eV on average and 0.16 at most with the holes twice as far apart, at the same coverage (21 holes, in PBEsol); by 0.03 eV on average and 0.10 at most with a thicker slab (9 holes, in PBEsol); by 0.01 eV on average and 0.08 at most with a finer k-mesh (15 holes, in PBEsol); by 0.03 eV on average and 0.13 at most with a cutoff of 600 eV and exact projectors (9 holes, in r²SCAN). Between our thin slabs of one compound, the distance of the substrate's own lines from each other varies by up to about 0.4 eV (0.7 in SrTiO₃). No shift of a surface species from a free molecule was checked against measurements, and such a one also has the error of the face's vacuum level. The lines are for this coverage, and include the field of the species in the other cells. In three PBEsol tests outside metals, a quarter of the coverage moved a line by 0.14 to 0.37 eV, or 14 to 27% of the species' change to the vacuum level. A line also depends on its structure: bonds 0.02 Å shorter moved one molecule's Hf 4f by 0.22 eV.", "substrate": {"about": "Its own lines are of a hole on one atom near the clean slab's middle, which is only 5 Å under its outermost atoms, moved by their initial-state shifts to the mean of that element's atoms there.", "binding_energy_eV": {"Si 2p3/2": {"r²SCAN": 108.86, "HSE06": 108.91, "PBEsol": 108.59}, "O 1s": {"r²SCAN": 538.2, "HSE06": 538.17, "PBEsol": 538.16}}, "standard_deviation_of_those_atoms'_levels_in_r²SCAN_eV": {"Si": 0.18, "O": 0.16}, "electronic_permittivity_in_the_slab's_middle_in_r²SCAN": 2.3, "change_of_the_vacuum_level_from_the_clean_face's_in_r²SCAN_eV": -0.36}, "lines": [{"line": "O 1s", "atom": "O1", "which_is": "O in CH3O3S, bonded to S, and to Si of the surface", "atoms_like_it_with_itself": 1, "bond_lengths_ang": {"S": [1.58], "surface Si": [1.67]}, "height_over_the_clean_face's_outermost_heavy_atom_ang": -0.3, "binding_energy_eV": {"r²SCAN": 539.45, "HSE06": 539.47, "PBEsol": 539.37}, "shifts": [{"from": "the substrate's own line", "eV": {"r²SCAN": 1.24, "HSE06": 1.3, "PBEsol": 1.21}, "initial-state_part_in_r²SCAN_eV": 1.29, "final-state_part_in_r²SCAN_eV": -0.05}, {"from": "free MeSO3H's O bonded to S", "eV": {"HSE06": 1.02, "PBEsol": 0.85}, "initial-state_part_in_r²SCAN_eV": 2.04, "final-state_part_in_r²SCAN_eV": -1.03}], "in_r²SCAN": {"bader_charge_without_and_with_the_hole_e": [-1.46, -0.83], "species'_gain_of_bader_electrons_with_the_hole": 0.14, "correction_for_the_hole's_images_already_included_eV": 2.31}}, {"line": "S 2p3/2", "atom": "S2", "which_is": "S in CH3O3S, bonded to 3 O and C", "atoms_like_it_with_itself": 1, "bond_lengths_ang": {"O": [1.43, 1.44, 1.58], "C": [1.76]}, "height_over_the_clean_face's_outermost_heavy_atom_ang": -0.2, "binding_energy_eV": {"r²SCAN": 174.92, "HSE06": 175.13, "PBEsol": 174.51}, "shifts": [{"from": "free MeSO3H's S bonded to 3 O and C", "eV": {"r²SCAN": 0.05, "HSE06": 0.05, "PBEsol": -0.04}, "initial-state_part_in_r²SCAN_eV": 0.99, "final-state_part_in_r²SCAN_eV": -0.94}], "in_r²SCAN": {"bader_charge_without_and_with_the_hole_e": [3.17, 2.36], "species'_gain_of_bader_electrons_with_the_hole": 0.11, "correction_for_the_hole's_images_already_included_eV": 2.35}}, {"line": "C 1s", "atom": "C3", "which_is": "C in CH3O3S, bonded to 3 H and S", "atoms_like_it_with_itself": 1, "bond_lengths_ang": {"H": [1.09, 1.09, 1.09], "S": [1.76]}, "height_over_the_clean_face's_outermost_heavy_atom_ang": 1.5, "binding_energy_eV": {"r²SCAN": 292.09, "HSE06": 292.17, "PBEsol": 292.01}, "shifts": [{"from": "free MeSO3H's C bonded to 3 H and S", "eV": {"r²SCAN": -0.04, "HSE06": -0.04, "PBEsol": -0.1}, "initial-state_part_in_r²SCAN_eV": 0.63, "final-state_part_in_r²SCAN_eV": -0.67}], "in_r²SCAN": {"bader_charge_without_and_with_the_hole_e": [-0.2, -1.21], "species'_gain_of_bader_electrons_with_the_hole": 0.08, "correction_for_the_hole's_images_already_included_eV": 2.48}}, {"line": "O 1s", "atom": "O4", "which_is": "O in CH3O3S, bonded to S", "atoms_like_it_with_itself": 2, "bond_lengths_ang": {"S": [1.43]}, "height_over_the_clean_face's_outermost_heavy_atom_ang": -1.0, "binding_energy_eV": {"r²SCAN": 538.23, "HSE06": 538.22, "PBEsol": 538.21}, "shifts": [{"from": "the substrate's own line", "eV": {"r²SCAN": 0.02, "HSE06": 0.05, "PBEsol": 0.05}, "initial-state_part_in_r²SCAN_eV": 0.02, "final-state_part_in_r²SCAN_eV": 0.0}, {"from": "free MeSO3H's O bonded to S", "eV": {"r²SCAN": -0.21, "HSE06": -0.22, "PBEsol": -0.31}, "initial-state_part_in_r²SCAN_eV": 0.77, "final-state_part_in_r²SCAN_eV": -0.98}], "in_r²SCAN": {"bader_charge_without_and_with_the_hole_e": [-1.32, -0.73], "species'_gain_of_bader_electrons_with_the_hole": 0.09, "range_of_the_like_atoms'_initial-state_shifts_from_this_one_eV": [0.0, 0.17], "correction_for_the_hole's_images_already_included_eV": 2.31}}, {"line": "Si 2p3/2", "atom": "Si5", "which_is": "surface Si bonded to 3 O, and to O of the species", "atoms_like_it_with_itself": 1, "bond_lengths_ang": {"O": [1.59, 1.6, 1.63], "species O": [1.67]}, "height_over_the_clean_face's_outermost_heavy_atom_ang": -1.8, "binding_energy_eV": {"r²SCAN": 109.35, "HSE06": 109.42, "PBEsol": 109.07}, "shifts": [{"from": "the substrate's own line", "eV": {"r²SCAN": 0.5, "HSE06": 0.51, "PBEsol": 0.48}, "initial-state_part_in_r²SCAN_eV": 0.44, "final-state_part_in_r²SCAN_eV": 0.06}], "in_r²SCAN": {"bader_charge_without_and_with_the_hole_e": [3.23, 3.49], "correction_for_the_hole's_images_already_included_eV": 2.19}}], "agreement_of_the_functionals": {"shifts_whose_sign_they_agree_on": 4, "shifts_whose_sign_they_disagree_on": 0, "other_shifts_within_0.1_eV_of_zero_in_one_or_more": 3, "their_mean_span": "0.08 eV, or 18% of the shifts' mean size"}, "clean_face's_top_atoms'_binding_energies_in_r²SCAN_eV": ["O bonded to H and Si, 0.0 Å deep: 537.80", "O bonded to H and Si, 0.4 Å deep: 538.92", "Si bonded to 4 O, 1.7 Å deep: 108.88", "O bonded to 2 Si, 2.8 Å deep: 538.15"], "structure": {"about": "In Å, with z along the outward normal. The atoms with lines are numbered, and the rest of the species and the slab's nearest atoms follow.", "cell_ang": [[12.048, 0.0, 0.0], [-0.184, 12.041, 0.0], [0.0, 0.0, 23.0]], "atoms": ["O1 0.00 0.00 0.00", "S2 1.48 0.52 0.14", "C3 1.78 0.12 1.82", "O4 2.33 -0.26 -0.71", "Si5 -0.82 -0.29 -1.43", "O 1.49 1.95 -0.01", "H 1.70 -0.96 1.94", "H 1.06 0.64 2.44", "H 2.79 0.45 2.04", "O -2.35 -0.07 -1.06", "O -0.36 0.84 -2.46", "O -0.47 -1.80 -1.93", "H 0.64 3.53 -0.06", "O 0.03 4.29 -0.02", "O 3.97 -1.46 -2.63", "Si -0.61 1.38 -3.96", "Si 0.57 -2.46 -3.03", "O 1.51 -1.26 -3.50", "Si 3.01 -0.72 -3.71", "H -2.89 -2.65 -1.40", "Si -3.71 0.87 -0.99", "O 2.95 0.91 -3.65", "O -3.09 -0.13 -3.83", "O 3.45 -3.55 -0.97", "O -0.71 0.10 -4.96", "Si 4.54 -2.78 -1.90"]}, "run_times": ["the ground state of a slab in VASP, in PBEsol and then r²SCAN and then HSE06, with its answer to a field (107 atoms): 821 s on 16 vCPUs (Intel Xeon).", "a core hole of a slab in VASP, in PBEsol and then r²SCAN and then HSE06, 5 runs (107 atoms): 427 to 1,073 s each on 16 vCPUs (AMD EPYC, Intel Xeon)."]}